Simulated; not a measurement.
{"material": "amorphous Si₁O₀.₈N₀.₈ on 3C-SiC", "family": "amorphous insulators on silicon, germanium and other cubic channels", "design": {"channel": "3C-SiC", "host": "Si", "guest": null, "share": 0.2, "nitrogen": 0.5}, "what": "one periodic stack of amorphous Si₁O₀.₈N₀.₈ and 3C-SiC(001), with two interfaces", "formula": "C60N40O40Si110", "method": "A stack is periodic, with two abrupt interfaces on 3C-SiC(001), and has no native oxide, interlayer, hydrogen or fixed charge. Both of the channel's faces end in Si. The insulator has just enough extra anions to take the electrons of the faces' cut bonds. The insulator was melted and quenched between the faces by the learned potential PET-MAD, with every mass set to 25 u, under restraints that keep the channel whole, its back bonds free of anions, the anions apart and the film unpolarised. Then r²SCAN relaxed it for up to about eight steps at one k-point, with the channel's inner planes held, and lined up the two sides by the potentials at their atoms. The insulator's edges are medians over 5 cells of the glass alone, which PET-MAD quenched and r²SCAN relaxed. They are from PBE0 with 1/ε∞ of exact exchange, in one snapshot of PET-MAD's zero-point and 300 K vibrations. The channel's edges are HSE06's at r²SCAN's lattice, with the valence edge raised as spin–orbit coupling raises r²SCAN's. The code is our DFT code, but for the channel's lattice and spin–orbit shift and the glass's ε∞, which are VASP's.", "check_against_measurements": {"summary": "This method failed its check, against internal photoemission from one group on 12 channels and photoemission from seven groups on silicon. Between channels, a change in the insulator's conduction edge over the channel's valence edge was 0.68 eV off (root mean square), where 0.5 was allowed and predicting no change gives 0.70. A change of insulator was 0.69 eV off for electrons, against 0.64, and 0.87 for holes, against 0.92. Without silica, both were about twice as far off as predicting no change. Against internal photoemission, the conduction edges of insulators other than silica lay 0.5 eV too low on silicon, on average, and 0.5 eV too high on germanium. Barriers for holes were 0.7 eV too high on average, and Al₂O₃'s and HfO₂'s on silicon 0.9 to 2.3 eV too high. Nine of the alloy channels weren't compared, SiGe among them. The channel's gap, which the barrier for electrons subtracts, is unchecked, as are the density, the permittivity and the bonds.", "properties": {}}, "caveats": ["The potential feels no long-range field, and it sets where the ions near the interface end up, and so the interface's dipole. Melting eight pairs again in r²SCAN moved their mean barriers by up to 0.7 eV, and the standard errors leave that out.", "A stack has a gap if r²SCAN gives it over 0.3 eV at its one k-point. The others are averaged in, and the mean is unsound if they are the majority.", "By our own rule, a cell is partly crystallised if its cations' strongest Bragg peak is over half a perfect crystal's. Glassy ones have 0.15 to 0.4 of it, and some lie between.", "The hybrid's gaps of these glasses can miss those of real films by about 2 eV either way. Silica's is 9.9 eV against a measured 8.9 (Afanas'ev and Stesmans, 2000)."], "against_photoemission": "This very pair wasn't compared. In the check's SiO₂ on 3C-SiC, the insulator's conduction edge over the channel's valence edge is within 0.1 eV of one group's measured value, and the barrier for holes is 1.09 eV above what follows from that group's gap of the insulator. Nitrogen moves the valence edge, and this design may miss by another amount.", "this_stack": {"electron_barrier_ev": 3.88, "hole_barrier_ev": 0.327, "r2scan_gap_at_one_k_point_ev": 0.149}, "mean_of_all_stacks": {"electron_barrier_ev": 3.466, "hole_barrier_ev": 0.74, "percent_with_a_gap": 80.0}, "partly_crystallised": false, "strongest_bragg_peak_of_the_cations": 0.181, "mean_atom_of_the_channel_faces": {"bonds_to_insulator_anions": 1.95, "bonds_to_insulator_cations": 0.0, "bonds_along_the_face": 0.0, "share_with_under_four_bonds": 0.05}, "largest_force_left_ev_angstrom": 0.044, "quench_ps": 13.8, "structure_from_learned_potential": {"lattice_angstrom": [[8.708, 4.354, 0.0], [-4.354, 8.708, 0.0], [0.0, 0.0, 31.84]], "sites_fractional": [["Si", 0.0061, 0.0029, 0.4088], ["Si", 0.3013, 0.0998, 0.4074], ["Si", 0.1808, 0.3859, 0.4114], ["Si", 0.464, 0.4887, 0.4122], ["Si", 0.4129, 0.8042, 0.4067], ["Si", 0.7019, 0.9054, 0.4076], ["Si", 0.596, 0.1977, 0.4076], ["Si", 0.8902, 0.2909, 0.4097], ["Si", 0.7995, 0.6029, 0.4072], ["Si", 0.1344, 0.6997, 0.4131], ["C", 0.2458, 0.2488, 0.3746], ["C", 0.3516, 0.9502, 0.3744], ["C", 0.4481, 0.6445, 0.3761], ["C", 0.5437, 0.3526, 0.3772], ["C", 0.6502, 0.0509, 0.374], ["C", 0.7508, 0.7501, 0.3757], ["C", 0.8483, 0.45, 0.3778], ["C", 0.9473, 0.1477, 0.3743], ["C", 0.0559, 0.8449, 0.3789], ["C", 0.1504, 0.5458, 0.3776], ["Si", 0.0981, 0.199, 0.3409], ["Si", 0.2015, 0.8991, 0.3415], ["Si", 0.2986, 0.5976, 0.3413], ["Si", 0.396, 0.3, 0.3414], ["Si", 0.4999, 0.0009, 0.3405], ["Si", 0.5977, 0.6963, 0.3413], ["Si", 0.6947, 0.4007, 0.3421], ["Si", 0.7998, 0.0993, 0.3406], ["Si", 0.9053, 0.7992, 0.342], ["Si", 0.0013, 0.5012, 0.342], ["C", 0.15, 0.05, 0.3077], ["C", 0.45, 0.15, 0.3077], ["C", 0.35, 0.45, 0.3077], ["C", 0.65, 0.55, 0.3077], ["C", 0.55, 0.85, 0.3077], ["C", 0.85, 0.95, 0.3077], ["C", 0.75, 0.25, 0.3077], ["C", 0.05, 0.35, 0.3077], ["C", 0.95, 0.65, 0.3077], ["C", 0.25, 0.75, 0.3077], ["Si", 0.0, 0.0, 0.2735], ["Si", 0.3, 0.1, 0.2735], ["Si", 0.2, 0.4, 0.2735], ["Si", 0.5, 0.5, 0.2735], ["Si", 0.4, 0.8, 0.2735], ["Si", 0.7, 0.9, 0.2735], ["Si", 0.6, 0.2, 0.2735], ["Si", 0.9, 0.3, 0.2735], ["Si", 0.8, 0.6, 0.2735], ["Si", 0.1, 0.7, 0.2735], ["C", 0.25, 0.25, 0.2393], ["C", 0.35, 0.95, 0.2393], ["C", 0.45, 0.65, 0.2393], ["C", 0.55, 0.35, 0.2393], ["C", 0.65, 0.05, 0.2393], ["C", 0.75, 0.75, 0.2393], ["C", 0.85, 0.45, 0.2393], ["C", 0.95, 0.15, 0.2393], ["C", 0.05, 0.85, 0.2393], ["C", 0.15, 0.55, 0.2393], ["Si", 0.1, 0.2, 0.2051], ["Si", 0.2, 0.9, 0.2051], ["Si", 0.3, 0.6, 0.2051], ["Si", 0.4, 0.3, 0.2051], ["Si", 0.5, 1.0, 0.2051], ["Si", 0.6, 0.7, 0.2051], ["Si", 0.7, 0.4, 0.2051], ["Si", 0.8, 0.1, 0.2051], ["Si", 0.9, 0.8, 0.2051], ["Si", 1.0, 0.5, 0.2051], ["C", 0.15, 0.05, 0.1709], ["C", 0.45, 0.15, 0.1709], ["C", 0.35, 0.45, 0.1709], ["C", 0.65, 0.55, 0.1709], ["C", 0.55, 0.85, 0.1709], ["C", 0.85, 0.95, 0.1709], ["C", 0.75, 0.25, 0.1709], ["C", 0.05, 0.35, 0.1709], ["C", 0.95, 0.65, 0.1709], ["C", 0.25, 0.75, 0.1709], ["Si", 0.0, 0.0, 0.1368], ["Si", 0.3, 0.1, 0.1368], ["Si", 0.2, 0.4, 0.1368], ["Si", 0.5, 0.5, 0.1368], ["Si", 0.4, 0.8, 0.1368], ["Si", 0.7, 0.9, 0.1368], ["Si", 0.6, 0.2, 0.1368], ["Si", 0.9, 0.3, 0.1368], ["Si", 0.8, 0.6, 0.1368], ["Si", 0.1, 0.7, 0.1368], ["C", 0.25, 0.25, 0.1026], ["C", 0.35, 0.95, 0.1026], ["C", 0.45, 0.65, 0.1026], ["C", 0.55, 0.35, 0.1026], ["C", 0.65, 0.05, 0.1026], ["C", 0.75, 0.75, 0.1026], ["C", 0.85, 0.45, 0.1026], ["C", 0.95, 0.15, 0.1026], ["C", 0.05, 0.85, 0.1026], ["C", 0.15, 0.55, 0.1026], ["Si", 0.1031, 0.2051, 0.0664], ["Si", 0.1997, 0.9035, 0.0686], ["Si", 0.2994, 0.6023, 0.0688], ["Si", 0.3967, 0.2999, 0.0671], ["Si", 0.5003, 0.9992, 0.068], ["Si", 0.6006, 0.6993, 0.0686], ["Si", 0.6991, 0.3986, 0.0683], ["Si", 0.7981, 0.1009, 0.0679], ["Si", 0.8953, 0.8067, 0.0683], ["Si", 0.9996, 0.5053, 0.0679], ["C", 0.1501, 0.0522, 0.0321], ["C", 0.4467, 0.1486, 0.0326], ["C", 0.348, 0.4549, 0.0328], ["C", 0.6497, 0.5484, 0.0344], ["C", 0.5516, 0.8474, 0.0342], ["C", 0.8448, 0.9562, 0.0313], ["C", 0.7472, 0.2479, 0.0331], ["C", 0.0554, 0.3601, 0.0304], ["C", 0.9434, 0.659, 0.0349], ["C", 0.2486, 0.7534, 0.0344], ["Si", 0.996, 0.0117, 0.998], ["Si", 0.3062, 0.0753, 0.9975], ["Si", 0.1989, 0.4488, 0.9948], ["Si", 0.5025, 0.4942, 0.0003], ["Si", 0.4034, 0.7889, 0.0011], ["Si", 0.6933, 0.903, 0.9965], ["Si", 0.5956, 0.1949, 0.9975], ["Si", 0.8978, 0.3057, 0.0011], ["Si", 0.7972, 0.605, 0.0006], ["Si", 0.0883, 0.7257, 0.0025], ["N", 0.1542, 0.0651, 0.438], ["O", 0.0624, 0.632, 0.4541], ["N", 0.1297, 0.6044, 0.7272], ["N", 0.4942, 0.6166, 0.5886], ["O", 0.5921, 0.6943, 0.6771], ["O", 0.8807, 0.8289, 0.6567], ["Si", 0.0556, 0.916, 0.5335], ["N", 0.5491, 0.8254, 0.908], ["N", 0.2842, 0.316, 0.8777], ["N", 0.9493, 0.1652, 0.9699], ["Si", 0.2864, 0.552, 0.7549], ["N", 0.0905, 0.1026, 0.9003], ["Si", 0.3759, 0.8348, 0.7764], ["N", 0.0942, 0.2233, 0.6027], ["N", 0.1583, 0.0136, 0.6791], ["Si", 0.4576, 0.127, 0.5416], ["Si", 0.8659, 0.9682, 0.4886], ["O", 0.6813, 0.4818, 0.5221], ["Si", 0.5478, 0.5366, 0.7002], ["Si", 0.015, 0.7085, 0.7572], ["Si", 0.3465, 0.5442, 0.5763], ["O", 0.3088, 0.1307, 0.5623], ["N", 0.9464, 0.4203, 0.7506], ["N", 0.0371, 0.6296, 0.8075], ["O", 0.4571, 0.9516, 0.6764], ["N", 0.7409, 0.746, 0.9699], ["N", 0.185, 0.292, 0.5099], ["N", 0.0344, 0.3198, 0.4404], ["N", 0.7132, 0.8153, 0.5851], ["Si", 0.8142, 0.5241, 0.7354], ["O", 0.7093, 0.9189, 0.7084], ["O", 0.819, 0.2853, 0.905], ["O", 0.4514, 0.1419, 0.4296], ["N", 0.2263, 0.1155, 0.8223], ["O", 0.0651, 0.1299, 0.7529], ["O", 0.3019, 0.9112, 0.6149], ["Si", 0.2223, 0.2927, 0.8276], ["Si", 0.7766, 0.4383, 0.6461], ["Si", 0.3382, 0.3719, 0.4949], ["O", 0.044, 0.8642, 0.9748], ["N", 0.8482, 0.9609, 0.4353], ["N", 0.0028, 0.8727, 0.7368], ["Si", 0.0501, 0.4474, 0.7946], ["O", 0.4518, 0.2479, 0.5042], ["Si", 0.7444, 0.1364, 0.5586], ["N", 0.3871, 0.0512, 0.8926], ["O", 0.2148, 0.8721, 0.5352], ["O", 0.7404, 0.2485, 0.4324], ["Si", 0.9242, 0.2129, 0.6044], ["Si", 0.0641, 0.9829, 0.8612], ["O", 0.5575, 0.8523, 0.4304], ["Si", 0.0404, 0.1367, 0.8032], ["Si", 0.3245, 0.9858, 0.846], ["Si", 0.8686, 0.8916, 0.6093], ["O", 0.0548, 0.3757, 0.9172], ["O", 0.6208, 0.44, 0.6628], ["Si", 0.2637, 0.1653, 0.9076], ["Si", 0.0931, 0.187, 0.477], ["O", 0.4837, 0.961, 0.5359], ["N", 0.0262, 0.8702, 0.5852], ["Si", 0.6353, 0.6999, 0.9278], ["Si", 0.6452, 0.6592, 0.6014], ["O", 0.2839, 0.4355, 0.9497], ["Si", 0.9453, 0.6521, 0.49], ["Si", 0.2048, 0.4447, 0.9046], ["Si", 0.9756, 0.2256, 0.9195], ["Si", 0.218, 0.2944, 0.6381], ["Si", 0.185, 0.6889, 0.8349], ["N", 0.0379, 0.3019, 0.8245], ["O", 0.2782, 0.7578, 0.4338], ["N", 0.8409, 0.4519, 0.9727], ["O", 0.9391, 0.5416, 0.5282], ["N", 0.3613, 0.9278, 0.9704], ["O", 0.1316, 0.3719, 0.6752], ["N", 0.8356, 0.0624, 0.5993], ["N", 0.0011, 0.0697, 0.5067], ["O", 0.559, 0.5426, 0.4503], ["O", 0.555, 0.3491, 0.9743], ["Si", 0.2072, 0.2632, 0.5636], ["N", 0.9457, 0.016, 0.8266], ["O", 0.3361, 0.181, 0.648], ["O", 0.4999, 0.8025, 0.7449], ["N", 0.282, 0.3901, 0.5949], ["O", 0.2613, 0.9299, 0.7545], ["O", 0.3582, 0.5057, 0.5244], ["O", 0.4386, 0.9202, 0.8159], ["O", 0.4611, 0.6435, 0.9752], ["N", 0.9437, 0.8181, 0.5041], ["O", 0.8822, 0.5073, 0.6827], ["O", 0.6153, 0.7464, 0.5077], ["Si", 0.4859, 0.9626, 0.9309], ["O", 0.5874, 0.1773, 0.5696], ["Si", 0.3094, 0.0121, 0.6569], ["Si", 0.8142, 0.4566, 0.5529], ["N", 0.6679, 0.5472, 0.9068], ["O", 0.2248, 0.6585, 0.5857], ["N", 0.7307, 0.011, 0.5189], ["N", 0.2284, 0.4176, 0.7877], ["N", 0.8465, 0.6894, 0.7397], ["Si", 0.5596, 0.8484, 0.7002], ["Si", 0.8556, 0.8367, 0.7086], ["Si", 0.2016, 0.8228, 0.5861], ["O", 0.8525, 0.293, 0.6433], ["O", 0.1232, 0.5899, 0.9755], ["O", 0.2761, 0.182, 0.9588], ["N", 0.3927, 0.5226, 0.7161], ["N", 0.189, 0.8599, 0.8539], ["N", 0.6215, 0.0449, 0.9654], ["Si", 0.6532, 0.5998, 0.4879], ["N", 0.7769, 0.5341, 0.6011], ["N", 0.8446, 0.2846, 0.5588], ["Si", 0.0456, 0.4677, 0.7065], ["N", 0.3249, 0.4216, 0.4417], ["Si", 0.629, 0.8782, 0.5392], ["Si", 0.1286, 0.9922, 0.7288], ["Si", 0.762, 0.427, 0.9261], ["N", 0.3056, 0.6837, 0.7934], ["N", 0.8024, 0.6205, 0.4591], ["O", 0.1996, 0.5821, 0.8755], ["O", 0.6568, 0.4887, 0.7381]]}, "structure_after_r2scan": {"lattice_angstrom": [[8.708, 4.354, 0.0], [-4.354, 8.708, 0.0], [0.0, 0.0, 31.84]], "sites_fractional": [["Si", 0.0084, 0.0022, 0.4093], ["Si", 0.3037, 0.0995, 0.4078], ["Si", 0.1842, 0.3863, 0.4124], ["Si", 0.4683, 0.4885, 0.4128], ["Si", 0.4142, 0.8042, 0.4074], ["Si", 0.7037, 0.9046, 0.4087], ["Si", 0.5978, 0.1978, 0.408], ["Si", 0.8927, 0.2908, 0.4107], ["Si", 0.8001, 0.602, 0.4084], ["Si", 0.1365, 0.6994, 0.4134], ["C", 0.2475, 0.2489, 0.3751], ["C", 0.3533, 0.9499, 0.3747], ["C", 0.4498, 0.6445, 0.3766], ["C", 0.5452, 0.3522, 0.3773], ["C", 0.6517, 0.0501, 0.3747], ["C", 0.7521, 0.7493, 0.3763], ["C", 0.8495, 0.4499, 0.3783], ["C", 0.9486, 0.1476, 0.3749], ["C", 0.0572, 0.8444, 0.379], ["C", 0.1519, 0.5454, 0.3779], ["Si", 0.0991, 0.1994, 0.3414], ["Si", 0.2025, 0.8991, 0.3419], ["Si", 0.2998, 0.5977, 0.3417], ["Si", 0.3969, 0.3001, 0.3417], ["Si", 0.5012, 0.001, 0.341], ["Si", 0.5989, 0.6965, 0.3417], ["Si", 0.6959, 0.4007, 0.3423], ["Si", 0.8009, 0.0995, 0.3411], ["Si", 0.9055, 0.7992, 0.3423], ["Si", 0.0021, 0.5013, 0.3424], ["C", 0.15, 0.05, 0.3077], ["C", 0.45, 0.15, 0.3077], ["C", 0.35, 0.45, 0.3077], ["C", 0.65, 0.55, 0.3077], ["C", 0.55, 0.85, 0.3077], ["C", 0.85, 0.95, 0.3077], ["C", 0.75, 0.25, 0.3077], ["C", 0.05, 0.35, 0.3077], ["C", 0.95, 0.65, 0.3077], ["C", 0.25, 0.75, 0.3077], ["Si", 0.0, 0.0, 0.2735], ["Si", 0.3, 0.1, 0.2735], ["Si", 0.2, 0.4, 0.2735], ["Si", 0.5, 0.5, 0.2735], ["Si", 0.4, 0.8, 0.2735], ["Si", 0.7, 0.9, 0.2735], ["Si", 0.6, 0.2, 0.2735], ["Si", 0.9, 0.3, 0.2735], ["Si", 0.8, 0.6, 0.2735], ["Si", 0.1, 0.7, 0.2735], ["C", 0.25, 0.25, 0.2393], ["C", 0.35, 0.95, 0.2393], ["C", 0.45, 0.65, 0.2393], ["C", 0.55, 0.35, 0.2393], ["C", 0.65, 0.05, 0.2393], ["C", 0.75, 0.75, 0.2393], ["C", 0.85, 0.45, 0.2393], ["C", 0.95, 0.15, 0.2393], ["C", 0.05, 0.85, 0.2393], ["C", 0.15, 0.55, 0.2393], ["Si", 0.1, 0.2, 0.2051], ["Si", 0.2, 0.9, 0.2051], ["Si", 0.3, 0.6, 0.2051], ["Si", 0.4, 0.3, 0.2051], ["Si", 0.5, 1.0, 0.2051], ["Si", 0.6, 0.7, 0.2051], ["Si", 0.7, 0.4, 0.2051], ["Si", 0.8, 0.1, 0.2051], ["Si", 0.9, 0.8, 0.2051], ["Si", 1.0, 0.5, 0.2051], ["C", 0.15, 0.05, 0.1709], ["C", 0.45, 0.15, 0.1709], ["C", 0.35, 0.45, 0.1709], ["C", 0.65, 0.55, 0.1709], ["C", 0.55, 0.85, 0.1709], ["C", 0.85, 0.95, 0.1709], ["C", 0.75, 0.25, 0.1709], ["C", 0.05, 0.35, 0.1709], ["C", 0.95, 0.65, 0.1709], ["C", 0.25, 0.75, 0.1709], ["Si", 0.0, 0.0, 0.1368], ["Si", 0.3, 0.1, 0.1368], ["Si", 0.2, 0.4, 0.1368], ["Si", 0.5, 0.5, 0.1368], ["Si", 0.4, 0.8, 0.1368], ["Si", 0.7, 0.9, 0.1368], ["Si", 0.6, 0.2, 0.1368], ["Si", 0.9, 0.3, 0.1368], ["Si", 0.8, 0.6, 0.1368], ["Si", 0.1, 0.7, 0.1368], ["C", 0.25, 0.25, 0.1026], ["C", 0.35, 0.95, 0.1026], ["C", 0.45, 0.65, 0.1026], ["C", 0.55, 0.35, 0.1026], ["C", 0.65, 0.05, 0.1026], ["C", 0.75, 0.75, 0.1026], ["C", 0.85, 0.45, 0.1026], ["C", 0.95, 0.15, 0.1026], ["C", 0.05, 0.85, 0.1026], ["C", 0.15, 0.55, 0.1026], ["Si", 0.1035, 0.2042, 0.0664], ["Si", 0.2001, 0.903, 0.0686], ["Si", 0.2992, 0.6015, 0.069], ["Si", 0.3969, 0.2988, 0.0674], ["Si", 0.5007, 0.9985, 0.0679], ["Si", 0.6013, 0.6987, 0.0686], ["Si", 0.6995, 0.3985, 0.0682], ["Si", 0.7987, 0.1009, 0.068], ["Si", 0.896, 0.8056, 0.0684], ["Si", 0.0005, 0.5039, 0.0678], ["C", 0.1516, 0.0514, 0.0327], ["C", 0.4472, 0.148, 0.0334], ["C", 0.3474, 0.4527, 0.0342], ["C", 0.6504, 0.5481, 0.0349], ["C", 0.5531, 0.8463, 0.035], ["C", 0.8468, 0.9557, 0.0324], ["C", 0.7483, 0.248, 0.0338], ["C", 0.0562, 0.3582, 0.031], ["C", 0.9448, 0.6572, 0.0358], ["C", 0.2489, 0.7528, 0.0355], ["Si", 0.9982, 0.0098, 0.9988], ["Si", 0.308, 0.0745, 0.9981], ["Si", 0.201, 0.445, 0.9956], ["Si", 0.5003, 0.4942, 0.0017], ["Si", 0.404, 0.7874, 0.0022], ["Si", 0.6957, 0.9022, 0.9979], ["Si", 0.5961, 0.1961, 0.9988], ["Si", 0.899, 0.3035, 0.0015], ["Si", 0.799, 0.6031, 0.0015], ["Si", 0.0903, 0.7229, 0.0035], ["N", 0.157, 0.0646, 0.4382], ["O", 0.0687, 0.6301, 0.4547], ["N", 0.1454, 0.5977, 0.7286], ["N", 0.5048, 0.6096, 0.5908], ["O", 0.6043, 0.6871, 0.6808], ["O", 0.89, 0.8245, 0.6576], ["Si", 0.0659, 0.9115, 0.5346], ["N", 0.5607, 0.8262, 0.9104], ["N", 0.2867, 0.3116, 0.8784], ["N", 0.9517, 0.1621, 0.971], ["Si", 0.3009, 0.5433, 0.757], ["N", 0.0965, 0.0988, 0.9011], ["Si", 0.3863, 0.8283, 0.7786], ["N", 0.1053, 0.2181, 0.6037], ["N", 0.1776, 0.009, 0.6819], ["Si", 0.4681, 0.1249, 0.5418], ["Si", 0.8748, 0.9638, 0.4895], ["O", 0.6912, 0.4772, 0.5224], ["Si", 0.5614, 0.5294, 0.702], ["Si", 0.0292, 0.7031, 0.7576], ["Si", 0.3574, 0.5396, 0.5772], ["O", 0.3195, 0.127, 0.5625], ["N", 0.9603, 0.4148, 0.7505], ["N", 0.0482, 0.6253, 0.8083], ["O", 0.4729, 0.9462, 0.6773], ["N", 0.7479, 0.7463, 0.9715], ["N", 0.1928, 0.2889, 0.5106], ["N", 0.0375, 0.3184, 0.4417], ["N", 0.7241, 0.8095, 0.5855], ["Si", 0.8284, 0.5173, 0.7347], ["O", 0.7219, 0.9123, 0.7113], ["O", 0.8308, 0.2844, 0.905], ["O", 0.4533, 0.1427, 0.4301], ["N", 0.2355, 0.1023, 0.8289], ["O", 0.071, 0.1289, 0.7531], ["O", 0.3138, 0.9059, 0.616], ["Si", 0.2249, 0.2803, 0.8284], ["Si", 0.789, 0.4322, 0.6462], ["Si", 0.3451, 0.3706, 0.4954], ["O", 0.0457, 0.8616, 0.9768], ["N", 0.8515, 0.9589, 0.4365], ["N", 0.0148, 0.8682, 0.7383], ["Si", 0.0609, 0.4454, 0.7949], ["O", 0.4606, 0.2481, 0.505], ["Si", 0.7539, 0.1312, 0.5594], ["N", 0.3981, 0.0473, 0.8953], ["O", 0.2251, 0.8675, 0.5362], ["O", 0.7419, 0.2481, 0.433], ["Si", 0.9353, 0.2065, 0.6049], ["Si", 0.0916, 0.9999, 0.8549], ["O", 0.5583, 0.8519, 0.4313], ["Si", 0.01, 0.1439, 0.7996], ["Si", 0.3426, 0.9746, 0.8488], ["Si", 0.879, 0.8862, 0.61], ["O", 0.0603, 0.374, 0.9194], ["O", 0.6355, 0.4346, 0.6643], ["Si", 0.2687, 0.1596, 0.9077], ["Si", 0.099, 0.1848, 0.4778], ["O", 0.4937, 0.9583, 0.5367], ["N", 0.0379, 0.8667, 0.5865], ["Si", 0.666, 0.7089, 0.9247], ["Si", 0.6584, 0.6513, 0.5997], ["O", 0.2881, 0.4343, 0.951], ["Si", 0.9524, 0.6496, 0.4906], ["Si", 0.2114, 0.4409, 0.9053], ["Si", 0.985, 0.2195, 0.9201], ["Si", 0.2316, 0.2876, 0.6387], ["Si", 0.1941, 0.6862, 0.836], ["N", 0.0394, 0.2981, 0.8247], ["O", 0.2796, 0.7584, 0.4342], ["N", 0.8431, 0.4508, 0.9736], ["O", 0.9492, 0.5365, 0.5282], ["N", 0.3658, 0.9272, 0.9722], ["O", 0.1485, 0.3641, 0.6767], ["N", 0.8448, 0.0569, 0.6001], ["N", 0.0109, 0.0645, 0.5075], ["O", 0.5694, 0.5392, 0.45], ["O", 0.5515, 0.3491, 0.9772], ["Si", 0.2173, 0.2589, 0.5642], ["N", 0.9497, 0.0163, 0.8271], ["O", 0.3508, 0.1754, 0.6483], ["O", 0.5082, 0.7992, 0.7464], ["N", 0.2922, 0.3854, 0.5956], ["O", 0.2703, 0.9277, 0.7589], ["O", 0.3675, 0.5034, 0.5251], ["O", 0.4552, 0.911, 0.8181], ["O", 0.4549, 0.6416, 0.9785], ["N", 0.9521, 0.8144, 0.5058], ["O", 0.8973, 0.5014, 0.6824], ["O", 0.6198, 0.7404, 0.5091], ["Si", 0.4941, 0.962, 0.9333], ["O", 0.5972, 0.1743, 0.5703], ["Si", 0.3252, 0.007, 0.658], ["Si", 0.8254, 0.45, 0.5527], ["N", 0.7079, 0.561, 0.9028], ["O", 0.2358, 0.6539, 0.587], ["N", 0.7403, 0.0059, 0.5201], ["N", 0.2371, 0.4084, 0.7897], ["N", 0.8618, 0.6819, 0.7398], ["Si", 0.5723, 0.842, 0.7021], ["Si", 0.8682, 0.8306, 0.7097], ["Si", 0.2128, 0.8182, 0.5871], ["O", 0.8639, 0.2864, 0.6438], ["O", 0.1254, 0.5865, 0.9774], ["O", 0.2791, 0.1802, 0.9593], ["N", 0.4084, 0.5079, 0.7193], ["N", 0.2001, 0.8567, 0.8543], ["N", 0.625, 0.0448, 0.9679], ["Si", 0.6609, 0.5957, 0.4886], ["N", 0.7889, 0.5267, 0.601], ["N", 0.8553, 0.2786, 0.5593], ["Si", 0.0611, 0.4626, 0.7067], ["N", 0.3295, 0.4225, 0.4426], ["Si", 0.6378, 0.8735, 0.54], ["Si", 0.1413, 0.9872, 0.7309], ["Si", 0.7927, 0.4354, 0.9231], ["N", 0.3179, 0.6758, 0.7956], ["N", 0.8088, 0.6213, 0.4602], ["O", 0.2052, 0.5799, 0.8774], ["O", 0.6721, 0.4813, 0.7395]]}, "definitions": "The barrier for holes is the channel's valence edge less the insulator's, and that for electrons is the insulator's conduction edge less the channel's. By our own rule, the glass's valence edge passes over one filled level for every 20 anions, which in oxides usually puts it 0.2 to 0.7 eV under the highest, and with nitrogen can put it further. Its conduction edge passes over up to as many empty levels that are spread over fewer than ten atoms.", "run_times": ["r²SCAN and HSE06 on the channel's crystal in our DFT code (8 atoms): 9 s on 16 vCPUs (AMD EPYC).", "melt, quench and vibrations of the glass with PET-MAD, 6 runs (125 atoms): 1,807 to 3,124 s each on 4 vCPUs (AMD EPYC).", "r²SCAN relaxation of the glass in our DFT code, 5 runs (125 atoms): 89 to 434 s each on 16 vCPUs (AMD EPYC).", "levels of the glass in our DFT code, once with HSE06 and twice with dielectric-dependent PBE0, 5 runs (125 atoms): 281 to 481 s each on 16 vCPUs (AMD EPYC, Intel Xeon).", "r²SCAN relaxation of the glass in our DFT code, with no result: 279 s on 16 vCPUs (AMD EPYC).", "melt and quench of the insulator on the channel with PET-MAD, 10 runs (250 atoms): 589 to 2,887 s each on 16 vCPUs (AMD EPYC, Intel Xeon).", "r²SCAN relaxation of the stack in our DFT code, 10 runs (250 atoms): 67 to 218 s each on 16 vCPUs (AMD EPYC, Intel Xeon)."]}